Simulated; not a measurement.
{"formula": "TaV2Ru", "space_group": "F-43m", "property": "Bader charges", "method": {"name": "r²SCAN, with Bader's analysis of the density", "program": "our DFT code", "known_error": "In our tests on over 100 crystals, our DFT code's and VASP's mean charges of an element differed by 0.01 e in the median, and by about 0.3 e at most, in perchlorates, where our DFT code's match a calculation with all the electrons."}, "notes": ["Sites are numbered by element in the order of the structure's list, and are given only where an element's atoms differ by 0.05 e or more.", "A Bader charge is not an oxidation state: in a salt it's usually smaller, and in an alloy it also counts how the atoms share the space.", "Our own script averages the atoms' charges, and gives any maximum of the density on a bond between two like atoms of a non-metal or metalloid to those atoms.", "Electrons between the atoms, as in an electride, count as an atom's unless the density has a maximum there.", "The values leave out spin–orbit coupling.", "The remaining notes are on the crystal's structure and ground state.", "r²SCAN can give a metal moments that are too large, or that the real one lacks, and can choose the wrong order."], "values": {"mean_charges_e": {"Ta": 0.58, "V": 0.59, "Ru": -1.77}, "charges_of_unlike_sites_e": {"V1": 0.79, "V2": 0.39}, "mean_basin_volumes_Å3": {"Ta": 15.3, "V": 11.4, "Ru": 20.2}}, "structure": {"cell": {"a": 6.152}, "sites": [["Ta", "4a", 0, 0, 0], ["V", "4b", 0.5, 0.5, 0.5], ["V", "4c", 0.25, 0.25, 0.25], ["Ru", "4d", 0.75, 0.75, 0.75]], "relaxed_in": "r²SCAN", "starting_structure": "a calculated one from the Open Quantum Materials Database"}, "ground_state": {"method": "r²SCAN", "program": "our DFT code", "energy_above_hull_meV_per_atom": 64, "magnetic_order": "ferrimagnetic"}, "run_times": {"this_property": ["Our DFT code, r²SCAN single point with Bader charges (4 atoms, 15×15×15 k-mesh, spin-polarised): 44 s on 4 vCPUs (AMD EPYC)."]}}